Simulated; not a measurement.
{"material": "amorphous Ti₀.₈Tm₀.₂O₁.₉ on 4H-SiC", "family": "amorphous insulators on GaN and silicon carbide", "design": {"channel": "4H-SiC", "host": "Ti", "guest": "Tm", "share": 0.2, "nitrogen": 0}, "what": "one periodic stack of amorphous Ti₀.₈Tm₀.₂O₁.₉ and 4H-SiC(0001), with two interfaces", "formula": "Ti24Tm6C120H24O69Si120", "method": "Quenched from the melt with the learned potential PET-MAD, and partly relaxed in r²SCAN (our DFT code) with the channel's inner planes held. The barriers use this stack's line-up, HSE06 edges for the channel, and dielectric-dependent PBE0 edges for the vibrating glass. The channel is two mirrored halves, whose backs are capped with hydrogen and face each other across a gap.", "check_against_measurements": {"summary": "Barriers for holes were compared with 18 photoemission values from three groups, mostly of simple oxides on GaN. A change of insulator within one group's values was 0.63 eV off, against 1.03 eV for predicting no change, but among the metal oxides alone it was hardly better than predicting no change. Barriers for electrons failed the same check (1.6 eV off, no better than no change), and oxynitrides, the interface's own dipole and the other properties are unchecked.", "properties": {"barrier for holes": {"bar": "missed, with an error in a change of 0.63 eV, where 0.5 was allowed and predicting no change gives 1.03", "least_change_taken_as_resolved": "0.65 eV"}}, "failed": {"barrier for electrons": "an error in a change of 1.63 eV, against a bar of 0.50 and 1.60 for predicting no change"}}, "known_limit": "Against 12 measured cases on GaN and SiC, ten of this method's conduction edges were within about 0.8 eV, as often high as low. MgO's was about 3 eV too low, and that of an oxide of Al and Ti 1.5 eV too high. So a change in the barrier for electrons between insulators was no better than predicting none. Where our DFT code holds a lanthanide's 4f shell in the core, it uses pslibrary's PAW files with an added f projector. That projector was set by agreement with VASP, so a repeat in VASP isn't wholly independent.", "caveats": ["The learned potential treated Tm as Lu. DFT has Tm with its 4f shell in the core, so the edges leave out any 4f levels.", "By our own rule, a cell is partly crystallised if its cations' strongest Bragg peak is over half a perfect crystal's. Glassy ones have 0.15 to 0.4 of it, and some lie between.", "The hybrid's gaps of these glasses can miss those of real films by about 2 eV either way. Silica's is 9.9 eV against a measured 8.9 (Afanas'ev and Stesmans, 2000), and MgO's barriers on GaN are 2.3 eV for holes and 0.1 for electrons, against a measured 1.2 and 2.8 (Supardan and colleagues, 2019)."], "quench_ps": 14.1, "partly_crystallised": false, "strongest_bragg_peak_of_the_cations": 0.242, "barriers_ev": {"electrons": -0.106, "holes": 1.791}, "r2scan_gap_at_one_k_point_ev": 2.042, "largest_force_left_ev_angstrom": 0.105, "structure_from_learned_potential": {"lattice_angstrom": [[9.228, 5.328, 0.0], [-9.228, 5.328, 0.0], [0.0, 0.0, 42.937]], "sites_fractional": [["Si", 0.0032, 0.5029, 0.6392], ["Si", 0.1673, 0.8333, 0.6389], ["Si", 0.002, 0.0043, 0.6378], ["Si", 0.1656, 0.3343, 0.6387], ["Si", 0.3343, 0.6696, 0.6385], ["Si", 0.333, 0.1704, 0.6375], ["Si", 0.5062, 0.5072, 0.6401], ["Si", 0.6699, 0.833, 0.6387], ["Si", 0.4998, 0.9974, 0.6386], ["Si", 0.6693, 0.3373, 0.6389], ["Si", 0.8368, 0.6675, 0.637], ["Si", 0.8351, 0.1711, 0.6387], ["C", 0.1675, 0.6683, 0.6235], ["C", 0.3331, 0.0016, 0.6243], ["C", 0.1675, 0.1699, 0.6232], ["C", 0.3348, 0.5014, 0.6253], ["C", 0.5023, 0.833, 0.6238], ["C", 0.5018, 0.337, 0.6246], ["C", 0.6703, 0.6684, 0.623], ["C", 0.8347, 0.0032, 0.6244], ["C", 0.6667, 0.1682, 0.6244], ["C", 0.8361, 0.4999, 0.6236], ["C", 0.0028, 0.8372, 0.6237], ["C", 0.0019, 0.3368, 0.6238], ["Si", 0.1665, 0.6668, 0.5797], ["Si", 0.333, 0.0001, 0.5799], ["Si", 0.1667, 0.1673, 0.5794], ["Si", 0.3336, 0.5002, 0.5804], ["Si", 0.5004, 0.8331, 0.5799], ["Si", 0.5005, 0.3342, 0.5801], ["Si", 0.6669, 0.6667, 0.5796], ["Si", 0.8333, 0.0005, 0.58], ["Si", 0.6666, 0.167, 0.5801], ["Si", 0.8338, 0.4995, 0.5797], ["Si", 0.0006, 0.8342, 0.5797], ["Si", 0.0004, 0.3342, 0.5798], ["C", 0.1667, 0.5, 0.5651], ["C", 0.3333, 0.8333, 0.5651], ["C", 0.1667, 1.0, 0.5651], ["C", 0.3333, 0.3333, 0.5651], ["C", 0.5, 0.6667, 0.5651], ["C", 0.5, 0.1667, 0.5651], ["C", 0.6667, 0.5, 0.5651], ["C", 0.8333, 0.8333, 0.5651], ["C", 0.6667, 1.0, 0.5651], ["C", 0.8333, 0.3333, 0.5651], ["C", 0.0, 0.6667, 0.5651], ["C", 0.0, 0.1667, 0.5651], ["Si", 0.1667, 0.5, 0.521], ["Si", 0.3333, 0.8333, 0.521], ["Si", 0.1667, 1.0, 0.521], ["Si", 0.3333, 0.3333, 0.521], ["Si", 0.5, 0.6667, 0.521], ["Si", 0.5, 0.1667, 0.521], ["Si", 0.6667, 0.5, 0.521], ["Si", 0.8333, 0.8333, 0.521], ["Si", 0.6667, 1.0, 0.521], ["Si", 0.8333, 0.3333, 0.521], ["Si", 0.0, 0.6667, 0.521], ["Si", 0.0, 0.1667, 0.521], ["C", 0.1667, 0.6667, 0.5063], ["C", 0.3333, 0.0, 0.5063], ["C", 0.1667, 0.1667, 0.5063], ["C", 0.3333, 0.5, 0.5063], ["C", 0.5, 0.8333, 0.5063], ["C", 0.5, 0.3333, 0.5063], ["C", 0.6667, 0.6667, 0.5063], ["C", 0.8333, 0.0, 0.5063], ["C", 0.6667, 0.1667, 0.5063], ["C", 0.8333, 0.5, 0.5063], ["C", 0.0, 0.8333, 0.5063], ["C", 0.0, 0.3333, 0.5063], ["Si", 0.1667, 0.6667, 0.4623], ["Si", 0.3333, 0.0, 0.4623], ["Si", 0.1667, 0.1667, 0.4623], ["Si", 0.3333, 0.5, 0.4623], ["Si", 0.5, 0.8333, 0.4623], ["Si", 0.5, 0.3333, 0.4623], ["Si", 0.6667, 0.6667, 0.4623], ["Si", 0.8333, 0.0, 0.4623], ["Si", 0.6667, 0.1667, 0.4623], ["Si", 0.8333, 0.5, 0.4623], ["Si", 0.0, 0.8333, 0.4623], ["Si", 0.0, 0.3333, 0.4623], ["C", 1.0, 0.5, 0.4478], ["C", 0.1667, 0.8333, 0.4478], ["C", 0.0, 0.0, 0.4478], ["C", 0.1667, 0.3333, 0.4478], ["C", 0.3333, 0.6667, 0.4478], ["C", 0.3333, 0.1667, 0.4478], ["C", 0.5, 0.5, 0.4478], ["C", 0.6667, 0.8333, 0.4478], ["C", 0.5, 1.0, 0.4478], ["C", 0.6667, 0.3333, 0.4478], ["C", 0.8333, 0.6667, 0.4478], ["C", 0.8333, 0.1667, 0.4478], ["Si", 1.0, 0.5, 0.4037], ["Si", 0.1667, 0.8333, 0.4037], ["Si", 0.0, 0.0, 0.4037], ["Si", 0.1667, 0.3333, 0.4037], ["Si", 0.3333, 0.6667, 0.4037], ["Si", 0.3333, 0.1667, 0.4037], ["Si", 0.5, 0.5, 0.4037], ["Si", 0.6667, 0.8333, 0.4037], ["Si", 0.5, 1.0, 0.4037], ["Si", 0.6667, 0.3333, 0.4037], ["Si", 0.8333, 0.6667, 0.4037], ["Si", 0.8333, 0.1667, 0.4037], ["C", 0.1667, 0.6667, 0.389], ["C", 0.3333, 0.0, 0.389], ["C", 0.1667, 0.1667, 0.389], ["C", 0.3333, 0.5, 0.389], ["C", 0.5, 0.8333, 0.389], ["C", 0.5, 0.3333, 0.389], ["C", 0.6667, 0.6667, 0.389], ["C", 0.8333, 0.0, 0.389], ["C", 0.6667, 0.1667, 0.389], ["C", 0.8333, 0.5, 0.389], ["C", 0.0, 0.8333, 0.389], ["C", 0.0, 0.3333, 0.389], ["H", 0.1667, 0.6667, 0.3641], ["H", 0.3333, 0.0, 0.3641], ["H", 0.1667, 0.1667, 0.3641], ["H", 0.3333, 0.5, 0.3641], ["H", 0.5, 0.8333, 0.3641], ["H", 0.5, 0.3333, 0.3641], ["H", 0.6667, 0.6667, 0.3641], ["H", 0.8333, 0.0, 0.3641], ["H", 0.6667, 0.1667, 0.3641], ["H", 0.8333, 0.5, 0.3641], ["H", 0.0, 0.8333, 0.3641], ["H", 0.0, 0.3333, 0.3641], ["Si", 0.9982, 0.5014, 0.9989], ["Si", 0.1666, 0.8342, 0.0079], ["Si", 0.0013, 0.0069, 0.9993], ["Si", 0.1691, 0.3393, 0.9999], ["Si", 0.3388, 0.669, 0.9995], ["Si", 0.332, 0.1702, 0.0005], ["Si", 0.497, 0.5019, 0.9995], ["Si", 0.6688, 0.837, 0.9981], ["Si", 0.503, 0.9994, 0.9999], ["Si", 0.6635, 0.3301, 0.9995], ["Si", 0.8277, 0.6633, 0.9983], ["Si", 0.8307, 0.1698, 1.0], ["C", 0.1686, 0.6676, 0.0141], ["C", 0.3345, 0.0021, 0.0143], ["C", 0.1671, 0.1704, 0.0149], ["C", 0.3336, 0.5032, 0.0156], ["C", 0.5018, 0.8342, 0.0147], ["C", 0.4994, 0.3353, 0.0142], ["C", 0.6661, 0.6687, 0.0137], ["C", 0.8334, 0.0026, 0.0144], ["C", 0.6645, 0.1665, 0.0155], ["C", 0.8312, 0.4999, 0.0139], ["C", 0.998, 0.8337, 0.0132], ["C", 0.9997, 0.336, 0.0141], ["Si", 0.1672, 0.666, 0.0592], ["Si", 0.3344, 0.001, 0.0593], ["Si", 0.1666, 0.1681, 0.0586], ["Si", 0.3338, 0.5007, 0.0588], ["Si", 0.5012, 0.8334, 0.0584], ["Si", 0.5, 0.3342, 0.0583], ["Si", 0.6662, 0.6669, 0.0579], ["Si", 0.833, 0.0006, 0.0582], ["Si", 0.6667, 0.1665, 0.0588], ["Si", 0.8322, 0.4994, 0.058], ["Si", 0.9986, 0.8332, 0.0589], ["Si", 0.9996, 0.3334, 0.0582], ["C", 0.1667, 0.5, 0.0732], ["C", 0.3333, 0.8333, 0.0732], ["C", 0.1667, 1.0, 0.0732], ["C", 0.3333, 0.3333, 0.0732], ["C", 0.5, 0.6667, 0.0732], ["C", 0.5, 0.1667, 0.0732], ["C", 0.6667, 0.5, 0.0732], ["C", 0.8333, 0.8333, 0.0732], ["C", 0.6667, 1.0, 0.0732], ["C", 0.8333, 0.3333, 0.0732], ["C", 0.0, 0.6667, 0.0732], ["C", 0.0, 0.1667, 0.0732], ["Si", 0.1667, 0.5, 0.1173], ["Si", 0.3333, 0.8333, 0.1173], ["Si", 0.1667, 1.0, 0.1173], ["Si", 0.3333, 0.3333, 0.1173], ["Si", 0.5, 0.6667, 0.1173], ["Si", 0.5, 0.1667, 0.1173], ["Si", 0.6667, 0.5, 0.1173], ["Si", 0.8333, 0.8333, 0.1173], ["Si", 0.6667, 1.0, 0.1173], ["Si", 0.8333, 0.3333, 0.1173], ["Si", 0.0, 0.6667, 0.1173], ["Si", 0.0, 0.1667, 0.1173], ["C", 0.1667, 0.6667, 0.132], ["C", 0.3333, 0.0, 0.132], ["C", 0.1667, 0.1667, 0.132], ["C", 0.3333, 0.5, 0.132], ["C", 0.5, 0.8333, 0.132], ["C", 0.5, 0.3333, 0.132], ["C", 0.6667, 0.6667, 0.132], ["C", 0.8333, 0.0, 0.132], ["C", 0.6667, 0.1667, 0.132], ["C", 0.8333, 0.5, 0.132], ["C", 0.0, 0.8333, 0.132], ["C", 0.0, 0.3333, 0.132], ["Si", 0.1667, 0.6667, 0.1759], ["Si", 0.3333, 0.0, 0.1759], ["Si", 0.1667, 0.1667, 0.1759], ["Si", 0.3333, 0.5, 0.1759], ["Si", 0.5, 0.8333, 0.1759], ["Si", 0.5, 0.3333, 0.1759], ["Si", 0.6667, 0.6667, 0.1759], ["Si", 0.8333, 0.0, 0.1759], ["Si", 0.6667, 0.1667, 0.1759], ["Si", 0.8333, 0.5, 0.1759], ["Si", 0.0, 0.8333, 0.1759], ["Si", 0.0, 0.3333, 0.1759], ["C", 1.0, 0.5, 0.1905], ["C", 0.1667, 0.8333, 0.1905], ["C", 0.0, 0.0, 0.1905], ["C", 0.1667, 0.3333, 0.1905], ["C", 0.3333, 0.6667, 0.1905], ["C", 0.3333, 0.1667, 0.1905], ["C", 0.5, 0.5, 0.1905], ["C", 0.6667, 0.8333, 0.1905], ["C", 0.5, 1.0, 0.1905], ["C", 0.6667, 0.3333, 0.1905], ["C", 0.8333, 0.6667, 0.1905], ["C", 0.8333, 0.1667, 0.1905], ["Si", 1.0, 0.5, 0.2346], ["Si", 0.1667, 0.8333, 0.2346], ["Si", 0.0, 0.0, 0.2346], ["Si", 0.1667, 0.3333, 0.2346], ["Si", 0.3333, 0.6667, 0.2346], ["Si", 0.3333, 0.1667, 0.2346], ["Si", 0.5, 0.5, 0.2346], ["Si", 0.6667, 0.8333, 0.2346], ["Si", 0.5, 1.0, 0.2346], ["Si", 0.6667, 0.3333, 0.2346], ["Si", 0.8333, 0.6667, 0.2346], ["Si", 0.8333, 0.1667, 0.2346], ["C", 0.1667, 0.6667, 0.2493], ["C", 0.3333, 0.0, 0.2493], ["C", 0.1667, 0.1667, 0.2493], ["C", 0.3333, 0.5, 0.2493], ["C", 0.5, 0.8333, 0.2493], ["C", 0.5, 0.3333, 0.2493], ["C", 0.6667, 0.6667, 0.2493], ["C", 0.8333, 0.0, 0.2493], ["C", 0.6667, 0.1667, 0.2493], ["C", 0.8333, 0.5, 0.2493], ["C", 0.0, 0.8333, 0.2493], ["C", 0.0, 0.3333, 0.2493], ["H", 0.1667, 0.6667, 0.2742], ["H", 0.3333, 0.0, 0.2742], ["H", 0.1667, 0.1667, 0.2742], ["H", 0.3333, 0.5, 0.2742], ["H", 0.5, 0.8333, 0.2742], ["H", 0.5, 0.3333, 0.2742], ["H", 0.6667, 0.6667, 0.2742], ["H", 0.8333, 0.0, 0.2742], ["H", 0.6667, 0.1667, 0.2742], ["H", 0.8333, 0.5, 0.2742], ["H", 0.0, 0.8333, 0.2742], ["H", 0.0, 0.3333, 0.2742], ["Ti", 0.0561, 0.862, 0.88], ["O", 0.4899, 0.9894, 0.676], ["Tm", 0.9981, 0.5071, 0.9153], ["O", 0.3347, 0.3439, 0.9094], ["O", 0.84, 0.2405, 0.784], ["Ti", 0.6642, 0.1851, 0.9319], ["O", 0.1392, 0.3675, 0.7859], ["O", 0.3264, 0.1608, 0.9628], ["O", 0.665, 0.8219, 0.8585], ["Tm", 0.5063, 0.1582, 0.7013], ["O", 0.5231, 0.528, 0.6777], ["O", 0.4645, 0.6652, 0.9092], ["O", 0.9836, 0.1915, 0.7335], ["O", 0.3212, 0.6749, 0.6766], ["O", 0.187, 0.6685, 0.7981], ["O", 0.0022, 0.0143, 0.9622], ["Tm", 0.8626, 0.0368, 0.9318], ["Ti", 0.5081, 0.9077, 0.7492], ["Ti", 0.7008, 0.2658, 0.7663], ["O", 0.9546, 0.1441, 0.8838], ["O", 0.4906, 0.9699, 0.8517], ["O", 0.3835, 0.5736, 0.7877], ["O", 0.7671, 0.6961, 0.727], ["Ti", 0.4934, 0.8384, 0.931], ["Ti", 0.2343, 0.5414, 0.8168], ["O", 0.9567, 0.6807, 0.9011], ["O", 0.056, 0.0612, 0.7793], ["O", 0.5046, 0.9933, 0.9623], ["Tm", 0.5936, 0.5542, 0.7817], ["O", 0.5397, 0.4976, 0.837], ["O", 0.1734, 0.5097, 0.7268], ["Ti", 0.9303, 0.8886, 0.8008], ["Ti", 0.1582, 0.7781, 0.771], ["O", 0.8472, 0.1916, 0.6766], ["Ti", 0.9807, 0.1943, 0.7785], ["O", 0.6766, 0.823, 0.6763], ["Ti", 0.5352, 0.6393, 0.8675], ["O", 0.3743, 0.3006, 0.792], ["O", 0.0017, 0.7754, 0.7861], ["Ti", 0.8496, 0.9804, 0.8568], ["O", 0.8193, 0.174, 0.9621], ["Ti", 0.3386, 0.1831, 0.9216], ["O", 0.8805, 0.0547, 0.8191], ["Ti", 0.335, 0.4898, 0.9348], ["Ti", 0.1737, 0.1742, 0.702], ["O", 0.1966, 0.022, 0.9018], ["O", 0.8191, 0.6615, 0.9605], ["O", 0.0082, 0.5206, 0.962], ["Ti", 0.6085, 0.6836, 0.7083], ["O", 0.8494, 0.3485, 0.7288], ["O", 0.6126, 0.1007, 0.7384], ["Ti", 0.797, 0.6898, 0.9185], ["O", 0.5873, 0.8114, 0.7348], ["O", 0.6719, 0.8479, 0.96], ["Ti", 0.3727, 0.9803, 0.8791], ["Tm", 0.9849, 0.8366, 0.7065], ["O", 0.4774, 0.5351, 0.738], ["O", 0.1576, 0.8159, 0.6775], ["O", 0.1617, 0.0235, 0.7272], ["O", 0.6514, 0.0048, 0.9144], ["O", 0.8058, 0.3139, 0.9092], ["O", 0.2829, 0.9775, 0.7856], ["Ti", 0.2903, 0.4675, 0.7516], ["O", 0.5041, 0.9183, 0.7905], ["O", 0.381, 0.1297, 0.8462], ["O", 0.1482, 0.3142, 0.6774], ["O", 0.0162, 0.0143, 0.6765], ["O", 0.1866, 0.3605, 0.9625], ["O", 0.3106, 0.8128, 0.7362], ["O", 0.8759, 0.8738, 0.9025], ["O", 0.1618, 0.4533, 0.9065], ["O", 0.4449, 0.1996, 0.7447], ["O", 0.2351, 0.2899, 0.8487], ["O", 0.189, 0.84, 0.8612], ["O", 0.6543, 0.3092, 0.962], ["Ti", 0.454, 0.0328, 0.8141], ["O", 0.6684, 0.3442, 0.6776], ["Ti", 0.118, 0.3282, 0.8729], ["O", 0.8506, 0.6646, 0.6744], ["O", 0.6473, 0.5845, 0.8952], ["O", 0.3504, 0.6717, 0.9614], ["Ti", 0.1925, 0.6778, 0.7045], ["Ti", 0.397, 0.3026, 0.8334], ["O", 0.749, 0.7696, 0.7931], ["O", 0.0116, 0.5052, 0.6784], ["O", 0.0382, 0.6836, 0.7309], ["Ti", 0.9711, 0.3177, 0.7061], ["O", 0.9643, 0.8946, 0.8456], ["O", 0.3267, 0.1783, 0.6768], ["O", 0.4874, 0.1545, 0.9084], ["O", 0.3613, 0.6066, 0.849], ["O", 0.0735, 0.4214, 0.8452], ["Ti", 0.2814, 0.1399, 0.7634], ["O", 0.355, 0.8531, 0.9103], ["Tm", 0.8072, 0.5129, 0.7139], ["O", 0.588, 0.2095, 0.8025], ["O", 0.7061, 0.4423, 0.7609], ["O", 0.4795, 0.5004, 0.9618], ["O", 0.2535, 0.2842, 0.7365]]}, "structure_after_r2scan": {"lattice_angstrom": [[9.228, 5.328, 0.0], [-9.228, 5.328, 0.0], [0.0, 0.0, 42.937]], "sites_fractional": [["Si", 0.0021, 0.4999, 0.6387], ["Si", 0.1664, 0.8305, 0.6388], ["Si", 0.0012, 0.0014, 0.6376], ["Si", 0.1652, 0.3317, 0.6383], ["Si", 0.3336, 0.6675, 0.6381], ["Si", 0.3319, 0.1683, 0.6373], ["Si", 0.5049, 0.5047, 0.6397], ["Si", 0.6692, 0.8306, 0.6388], ["Si", 0.4993, 0.9954, 0.6384], ["Si", 0.6682, 0.3347, 0.6386], ["Si", 0.8358, 0.6646, 0.637], ["Si", 0.8343, 0.1687, 0.6383], ["C", 0.1667, 0.666, 0.6234], ["C", 0.3324, 0.9997, 0.6243], ["C", 0.1666, 0.1674, 0.623], ["C", 0.334, 0.4994, 0.6251], ["C", 0.502, 0.8312, 0.6238], ["C", 0.501, 0.3349, 0.6245], ["C", 0.6697, 0.6663, 0.623], ["C", 0.8338, 0.0008, 0.6244], ["C", 0.6662, 0.1662, 0.6242], ["C", 0.8352, 0.4977, 0.6235], ["C", 0.0019, 0.8346, 0.6237], ["C", 0.0014, 0.3344, 0.6236], ["Si", 0.1663, 0.6664, 0.5796], ["Si", 0.3328, 0.9997, 0.58], ["Si", 0.1666, 0.1668, 0.5793], ["Si", 0.3335, 0.4998, 0.5803], ["Si", 0.5004, 0.8327, 0.5799], ["Si", 0.5003, 0.3339, 0.58], ["Si", 0.6669, 0.6664, 0.5796], ["Si", 0.8331, 0.9999, 0.58], ["Si", 0.6665, 0.1666, 0.58], ["Si", 0.8336, 0.499, 0.5796], ["Si", 0.0005, 0.8337, 0.5797], ["Si", 0.0003, 0.3339, 0.5797], ["C", 0.1667, 0.5, 0.5651], ["C", 0.3333, 0.8333, 0.5651], ["C", 0.1667, 1.0, 0.5651], ["C", 0.3333, 0.3333, 0.5651], ["C", 0.5, 0.6667, 0.5651], ["C", 0.5, 0.1667, 0.5651], ["C", 0.6667, 0.5, 0.5651], ["C", 0.8333, 0.8333, 0.5651], ["C", 0.6667, 1.0, 0.5651], ["C", 0.8333, 0.3333, 0.5651], ["C", 0.0, 0.6667, 0.5651], ["C", 0.0, 0.1667, 0.5651], ["Si", 0.1667, 0.5, 0.521], ["Si", 0.3333, 0.8333, 0.521], ["Si", 0.1667, 1.0, 0.521], ["Si", 0.3333, 0.3333, 0.521], ["Si", 0.5, 0.6667, 0.521], ["Si", 0.5, 0.1667, 0.521], ["Si", 0.6667, 0.5, 0.521], ["Si", 0.8333, 0.8333, 0.521], ["Si", 0.6667, 1.0, 0.521], ["Si", 0.8333, 0.3333, 0.521], ["Si", 0.0, 0.6667, 0.521], ["Si", 0.0, 0.1667, 0.521], ["C", 0.1667, 0.6667, 0.5063], ["C", 0.3333, 0.0, 0.5063], ["C", 0.1667, 0.1667, 0.5063], ["C", 0.3333, 0.5, 0.5063], ["C", 0.5, 0.8333, 0.5063], ["C", 0.5, 0.3333, 0.5063], ["C", 0.6667, 0.6667, 0.5063], ["C", 0.8333, 0.0, 0.5063], ["C", 0.6667, 0.1667, 0.5063], ["C", 0.8333, 0.5, 0.5063], ["C", 0.0, 0.8333, 0.5063], ["C", 0.0, 0.3333, 0.5063], ["Si", 0.1667, 0.6667, 0.4623], ["Si", 0.3333, 0.0, 0.4623], ["Si", 0.1667, 0.1667, 0.4623], ["Si", 0.3333, 0.5, 0.4623], ["Si", 0.5, 0.8333, 0.4623], ["Si", 0.5, 0.3333, 0.4623], ["Si", 0.6667, 0.6667, 0.4623], ["Si", 0.8333, 0.0, 0.4623], ["Si", 0.6667, 0.1667, 0.4623], ["Si", 0.8333, 0.5, 0.4623], ["Si", 0.0, 0.8333, 0.4623], ["Si", 0.0, 0.3333, 0.4623], ["C", 1.0, 0.5, 0.4478], ["C", 0.1667, 0.8333, 0.4478], ["C", 0.0, 0.0, 0.4478], ["C", 0.1667, 0.3333, 0.4478], ["C", 0.3333, 0.6667, 0.4478], ["C", 0.3333, 0.1667, 0.4478], ["C", 0.5, 0.5, 0.4478], ["C", 0.6667, 0.8333, 0.4478], ["C", 0.5, 1.0, 0.4478], ["C", 0.6667, 0.3333, 0.4478], ["C", 0.8333, 0.6667, 0.4478], ["C", 0.8333, 0.1667, 0.4478], ["Si", 1.0, 0.5, 0.4037], ["Si", 0.1667, 0.8333, 0.4037], ["Si", 0.0, 0.0, 0.4037], ["Si", 0.1667, 0.3333, 0.4037], ["Si", 0.3333, 0.6667, 0.4037], ["Si", 0.3333, 0.1667, 0.4037], ["Si", 0.5, 0.5, 0.4037], ["Si", 0.6667, 0.8333, 0.4037], ["Si", 0.5, 1.0, 0.4037], ["Si", 0.6667, 0.3333, 0.4037], ["Si", 0.8333, 0.6667, 0.4037], ["Si", 0.8333, 0.1667, 0.4037], ["C", 0.1667, 0.6667, 0.389], ["C", 0.3333, 0.0, 0.389], ["C", 0.1667, 0.1667, 0.389], ["C", 0.3333, 0.5, 0.389], ["C", 0.5, 0.8333, 0.389], ["C", 0.5, 0.3333, 0.389], ["C", 0.6667, 0.6667, 0.389], ["C", 0.8333, 0.0, 0.389], ["C", 0.6667, 0.1667, 0.389], ["C", 0.8333, 0.5, 0.389], ["C", 0.0, 0.8333, 0.389], ["C", 0.0, 0.3333, 0.389], ["H", 0.1667, 0.6667, 0.3641], ["H", 0.3333, 0.0, 0.3641], ["H", 0.1667, 0.1667, 0.3641], ["H", 0.3333, 0.5, 0.3641], ["H", 0.5, 0.8333, 0.3641], ["H", 0.5, 0.3333, 0.3641], ["H", 0.6667, 0.6667, 0.3641], ["H", 0.8333, 0.0, 0.3641], ["H", 0.6667, 0.1667, 0.3641], ["H", 0.8333, 0.5, 0.3641], ["H", 0.0, 0.8333, 0.3641], ["H", 0.0, 0.3333, 0.3641], ["Si", 0.9974, 0.4998, 0.9989], ["Si", 0.1653, 0.8326, 0.0075], ["Si", 0.0003, 0.0045, 0.999], ["Si", 0.168, 0.3369, 0.9998], ["Si", 0.3368, 0.6667, 0.9996], ["Si", 0.3306, 0.1671, 0.0007], ["Si", 0.4963, 0.4997, 0.9996], ["Si", 0.6668, 0.8342, 0.9982], ["Si", 0.501, 0.9969, 0.9999], ["Si", 0.6623, 0.3279, 0.9992], ["Si", 0.8271, 0.6616, 0.9985], ["Si", 0.8295, 0.1674, 0.9997], ["C", 0.1673, 0.666, 0.0141], ["C", 0.3335, 0.0, 0.0145], ["C", 0.166, 0.1682, 0.0147], ["C", 0.3326, 0.5011, 0.0155], ["C", 0.5004, 0.8322, 0.0147], ["C", 0.4986, 0.3333, 0.0141], ["C", 0.6651, 0.6667, 0.0137], ["C", 0.8323, 0.0006, 0.0142], ["C", 0.6636, 0.1647, 0.0152], ["C", 0.8301, 0.4978, 0.0136], ["C", 0.9967, 0.832, 0.0133], ["C", 0.9987, 0.3339, 0.0138], ["Si", 0.167, 0.6659, 0.0591], ["Si", 0.3341, 0.0004, 0.0593], ["Si", 0.1664, 0.1677, 0.0584], ["Si", 0.3336, 0.5004, 0.0587], ["Si", 0.5009, 0.833, 0.0584], ["Si", 0.4999, 0.3338, 0.0582], ["Si", 0.6659, 0.6664, 0.0579], ["Si", 0.8328, 0.0003, 0.058], ["Si", 0.6665, 0.1661, 0.0586], ["Si", 0.8319, 0.4988, 0.0579], ["Si", 0.9986, 0.8329, 0.0588], ["Si", 0.9993, 0.333, 0.058], ["C", 0.1667, 0.5, 0.0732], ["C", 0.3333, 0.8333, 0.0732], ["C", 0.1667, 1.0, 0.0732], ["C", 0.3333, 0.3333, 0.0732], ["C", 0.5, 0.6667, 0.0732], ["C", 0.5, 0.1667, 0.0732], ["C", 0.6667, 0.5, 0.0732], ["C", 0.8333, 0.8333, 0.0732], ["C", 0.6667, 1.0, 0.0732], ["C", 0.8333, 0.3333, 0.0732], ["C", 0.0, 0.6667, 0.0732], ["C", 0.0, 0.1667, 0.0732], ["Si", 0.1667, 0.5, 0.1173], ["Si", 0.3333, 0.8333, 0.1173], ["Si", 0.1667, 1.0, 0.1173], ["Si", 0.3333, 0.3333, 0.1173], ["Si", 0.5, 0.6667, 0.1173], ["Si", 0.5, 0.1667, 0.1173], ["Si", 0.6667, 0.5, 0.1173], ["Si", 0.8333, 0.8333, 0.1173], ["Si", 0.6667, 1.0, 0.1173], ["Si", 0.8333, 0.3333, 0.1173], ["Si", 0.0, 0.6667, 0.1173], ["Si", 0.0, 0.1667, 0.1173], ["C", 0.1667, 0.6667, 0.132], ["C", 0.3333, 0.0, 0.132], ["C", 0.1667, 0.1667, 0.132], ["C", 0.3333, 0.5, 0.132], ["C", 0.5, 0.8333, 0.132], ["C", 0.5, 0.3333, 0.132], ["C", 0.6667, 0.6667, 0.132], ["C", 0.8333, 0.0, 0.132], ["C", 0.6667, 0.1667, 0.132], ["C", 0.8333, 0.5, 0.132], ["C", 0.0, 0.8333, 0.132], ["C", 0.0, 0.3333, 0.132], ["Si", 0.1667, 0.6667, 0.1759], ["Si", 0.3333, 0.0, 0.1759], ["Si", 0.1667, 0.1667, 0.1759], ["Si", 0.3333, 0.5, 0.1759], ["Si", 0.5, 0.8333, 0.1759], ["Si", 0.5, 0.3333, 0.1759], ["Si", 0.6667, 0.6667, 0.1759], ["Si", 0.8333, 0.0, 0.1759], ["Si", 0.6667, 0.1667, 0.1759], ["Si", 0.8333, 0.5, 0.1759], ["Si", 0.0, 0.8333, 0.1759], ["Si", 0.0, 0.3333, 0.1759], ["C", 1.0, 0.5, 0.1905], ["C", 0.1667, 0.8333, 0.1905], ["C", 0.0, 0.0, 0.1905], ["C", 0.1667, 0.3333, 0.1905], ["C", 0.3333, 0.6667, 0.1905], ["C", 0.3333, 0.1667, 0.1905], ["C", 0.5, 0.5, 0.1905], ["C", 0.6667, 0.8333, 0.1905], ["C", 0.5, 1.0, 0.1905], ["C", 0.6667, 0.3333, 0.1905], ["C", 0.8333, 0.6667, 0.1905], ["C", 0.8333, 0.1667, 0.1905], ["Si", 1.0, 0.5, 0.2346], ["Si", 0.1667, 0.8333, 0.2346], ["Si", 0.0, 0.0, 0.2346], ["Si", 0.1667, 0.3333, 0.2346], ["Si", 0.3333, 0.6667, 0.2346], ["Si", 0.3333, 0.1667, 0.2346], ["Si", 0.5, 0.5, 0.2346], ["Si", 0.6667, 0.8333, 0.2346], ["Si", 0.5, 1.0, 0.2346], ["Si", 0.6667, 0.3333, 0.2346], ["Si", 0.8333, 0.6667, 0.2346], ["Si", 0.8333, 0.1667, 0.2346], ["C", 0.1667, 0.6667, 0.2493], ["C", 0.3333, 0.0, 0.2493], ["C", 0.1667, 0.1667, 0.2493], ["C", 0.3333, 0.5, 0.2493], ["C", 0.5, 0.8333, 0.2493], ["C", 0.5, 0.3333, 0.2493], ["C", 0.6667, 0.6667, 0.2493], ["C", 0.8333, 0.0, 0.2493], ["C", 0.6667, 0.1667, 0.2493], ["C", 0.8333, 0.5, 0.2493], ["C", 0.0, 0.8333, 0.2493], ["C", 0.0, 0.3333, 0.2493], ["H", 0.1667, 0.6667, 0.2742], ["H", 0.3333, 0.0, 0.2742], ["H", 0.1667, 0.1667, 0.2742], ["H", 0.3333, 0.5, 0.2742], ["H", 0.5, 0.8333, 0.2742], ["H", 0.5, 0.3333, 0.2742], ["H", 0.6667, 0.6667, 0.2742], ["H", 0.8333, 0.0, 0.2742], ["H", 0.6667, 0.1667, 0.2742], ["H", 0.8333, 0.5, 0.2742], ["H", 0.0, 0.8333, 0.2742], ["H", 0.0, 0.3333, 0.2742], ["Ti", 0.0518, 0.8527, 0.8802], ["O", 0.4894, 0.9878, 0.6757], ["Tm", 0.9981, 0.4989, 0.9153], ["O", 0.3448, 0.34, 0.9099], ["O", 0.8342, 0.2195, 0.7824], ["Ti", 0.6616, 0.1787, 0.9323], ["O", 0.1333, 0.3524, 0.7852], ["O", 0.3251, 0.1538, 0.9629], ["O", 0.6553, 0.8037, 0.8579], ["Tm", 0.5009, 0.1539, 0.7009], ["O", 0.5199, 0.5229, 0.6774], ["O", 0.4578, 0.6566, 0.9092], ["O", 0.9869, 0.182, 0.7317], ["O", 0.3203, 0.6715, 0.6763], ["O", 0.1806, 0.6519, 0.797], ["O", 0.0002, 0.0098, 0.9619], ["Tm", 0.8533, 0.0232, 0.9319], ["Ti", 0.5045, 0.899, 0.7489], ["Ti", 0.6968, 0.2521, 0.7658], ["O", 0.9398, 0.1267, 0.8831], ["O", 0.4833, 0.9548, 0.8515], ["O", 0.3777, 0.5565, 0.788], ["O", 0.7627, 0.6855, 0.7268], ["Ti", 0.4858, 0.8307, 0.9318], ["Ti", 0.2271, 0.5252, 0.8164], ["O", 0.9522, 0.6705, 0.9009], ["O", 0.0469, 0.0428, 0.778], ["O", 0.5013, 0.9889, 0.9621], ["Tm", 0.5841, 0.537, 0.7821], ["O", 0.532, 0.483, 0.8371], ["O", 0.1706, 0.501, 0.726], ["Ti", 0.9237, 0.8726, 0.8008], ["Ti", 0.1535, 0.7655, 0.7708], ["O", 0.8468, 0.1879, 0.6762], ["Ti", 0.9775, 0.179, 0.777], ["O", 0.6759, 0.818, 0.6764], ["Ti", 0.5255, 0.6235, 0.8683], ["O", 0.3685, 0.2859, 0.7929], ["O", 0.9968, 0.7609, 0.7866], ["Ti", 0.8392, 0.9651, 0.8561], ["O", 0.8157, 0.1669, 0.9616], ["Ti", 0.337, 0.1738, 0.9218], ["O", 0.8727, 0.0379, 0.8185], ["Ti", 0.3353, 0.4807, 0.935], ["Ti", 0.1701, 0.1688, 0.7018], ["O", 0.1925, 0.0142, 0.9015], ["O", 0.8178, 0.6583, 0.9606], ["O", 0.0078, 0.5168, 0.9618], ["Ti", 0.6063, 0.6761, 0.7078], ["O", 0.8507, 0.3406, 0.7287], ["O", 0.6087, 0.0919, 0.7375], ["Ti", 0.7921, 0.6776, 0.9186], ["O", 0.5851, 0.804, 0.7349], ["O", 0.6671, 0.8424, 0.96], ["Ti", 0.3682, 0.9697, 0.879], ["Tm", 0.9823, 0.8312, 0.7065], ["O", 0.473, 0.5271, 0.7378], ["O", 0.1552, 0.8108, 0.6774], ["O", 0.1649, 0.0177, 0.7264], ["O", 0.6434, 0.9957, 0.9142], ["O", 0.8034, 0.3051, 0.9089], ["O", 0.2781, 0.9642, 0.7857], ["Ti", 0.2859, 0.457, 0.7511], ["O", 0.4972, 0.9032, 0.7903], ["O", 0.3772, 0.1174, 0.8459], ["O", 0.1487, 0.3105, 0.677], ["O", 0.0158, 0.0095, 0.6763], ["O", 0.1858, 0.3559, 0.9622], ["O", 0.3072, 0.8027, 0.7359], ["O", 0.8678, 0.8598, 0.9027], ["O", 0.1545, 0.4343, 0.9053], ["O", 0.4408, 0.1866, 0.7456], ["O", 0.2236, 0.2731, 0.8496], ["O", 0.1841, 0.8309, 0.861], ["O", 0.6517, 0.3049, 0.9616], ["Ti", 0.4509, 0.0204, 0.8139], ["O", 0.6667, 0.3389, 0.6774], ["Ti", 0.1008, 0.3112, 0.8716], ["O", 0.8504, 0.6597, 0.6744], ["O", 0.6416, 0.5722, 0.8953], ["O", 0.3476, 0.6672, 0.9614], ["Ti", 0.1896, 0.6712, 0.7038], ["Ti", 0.3881, 0.2892, 0.8343], ["O", 0.7425, 0.7528, 0.7934], ["O", 0.0097, 0.5, 0.6781], ["O", 0.0348, 0.6763, 0.7305], ["Ti", 0.9719, 0.3123, 0.7053], ["O", 0.9579, 0.8816, 0.8457], ["O", 0.3247, 0.1756, 0.6765], ["O", 0.4839, 0.1451, 0.9079], ["O", 0.3507, 0.5889, 0.8489], ["O", 0.0601, 0.404, 0.8432], ["Ti", 0.2766, 0.1268, 0.7635], ["O", 0.3456, 0.8423, 0.9107], ["Tm", 0.8076, 0.5048, 0.7135], ["O", 0.5872, 0.1955, 0.8024], ["O", 0.6981, 0.4268, 0.7597], ["O", 0.4804, 0.4982, 0.9618], ["O", 0.2538, 0.2759, 0.7369]]}, "definitions": "The barrier for holes is the channel's valence edge less the insulator's, and that for electrons is the insulator's conduction edge less the channel's. By our own rule, the glass's valence edge passes over one filled level for every 20 anions, which in oxides usually puts it 0.2 to 0.7 eV under the highest, and with nitrogen can put it further. Its conduction edge passes over up to as many empty levels that are spread over fewer than ten atoms.", "run_times": ["r²SCAN and HSE06 on the channel's crystal in our DFT code (8 atoms): 8 s on 16 vCPUs (Intel Xeon).", "melt, quench and vibrations of the glass with PET-MAD, 6 runs (116 atoms): 1,499 to 2,337 s each on 4 vCPUs (AMD EPYC, Intel Xeon).", "r²SCAN relaxation of the glass in our DFT code, 6 runs (116 atoms): 326 to 1,073 s each on 16 vCPUs (AMD EPYC, Intel Xeon).", "levels of the glass in our DFT code, once with HSE06 and twice with dielectric-dependent PBE0, 6 runs (116 atoms): 380 to 905 s each on 16 vCPUs (AMD EPYC, Intel Xeon).", "melt and quench of the insulator on the channel with PET-MAD, 10 runs (267 atoms): 1,187 to 3,326 s each on 16 vCPUs (AMD EPYC, Intel Xeon).", "r²SCAN relaxation of the stack in our DFT code, 10 runs (363 atoms): 190 to 526 s each on 16 vCPUs (AMD EPYC, Intel Xeon)."]}